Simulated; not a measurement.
{"formula": "Rb3MnNp2Te6", "space_group": "C2/m", "property": "relaxed structure and formation energy", "method": {"name": "r²SCAN+rVV10", "program": "dft", "known_error": "On compounds of Pa to Cm in our tests, with or without rVV10, it missed over 50 measured formation enthalpies by 0.07 to 0.08 eV per atom and 147 volumes by 2.2% on average."}, "notes": ["A learned potential took the relaxation's first steps, and DFT finished it. No distortion of lower symmetry was looked for, except any that an order of spins or orbitals brings, so the crystal may be unstable against one.", "The values with spin–orbit coupling rest on a further run, with no atom moved and the spins started along c. All the others leave it out. With Pa to Cm we haven't tested the coupling's effect on the formation energy against measurement, and it can differ much between functionals and between programs.", "The hull is built from a list of measured and predicted phases of these elements, in the same method. Most of those were relaxed by a learned potential and then loosely by DFT, which in a few left the potential's cell as it was.", "In our tests the cohesive energies of 22 transition metals missed by 0.4 eV per atom on average, and a compound carries its elements' errors in proportion.", "In our tests the cohesive energies of Th to Cm missed by up to 1 eV per atom.", "The states at the Fermi level are averaged over about 0.1 eV.", "A label such as Rb1 counts that element's sites, in the structure's order.", "The formation energy is relative to bcc Rb, antiferromagnetic δ-Mn (lower in r²SCAN+rVV10 than its usual form), α-Np and trigonal Te.", "Our list of phases has no other structure of this formula, so none was compared.", "A partly filled 5f shell has several states in r²SCAN, and a calculation can end in one that is up to 0.1 eV per atom above the lowest, with another gap and another ranking of the magnetic orders. In our tests, r²SCAN's volumes for metals with moments on uranium, plutonium or americium ran from 6% too small to 15% too large.", "The moments on neptunium are the spins alone, without the orbital moment, which opposes the spin and is usually as large or larger. The real moments on neptunium, and their order, may be quite different, and in many such metals they vanish.", "Neptunium has no stable isotope, so this crystal is radioactive.", "r²SCAN+rVV10 can give a metal moments that are too large, or that the real one lacks, and can choose the wrong order."], "caution": "Some of these results are doubtful; see the notes after them.", "structure": {"cell": {"a": 7.767, "b": 13.463, "c": 8.796, "beta": 107.2}, "sites": [["Rb", "2a", 0, 0, 0], ["Rb", "4g", 0, 0.3296, 0], ["Mn", "2d", 0, 0.5, 0.5], ["Np", "4h", 0, 0.1661, 0.5], ["Te", "4i", 0.2453, 0, 0.6992], ["Te", "8j", 0.2257, 0.3397, 0.6967]], "relaxed_in": "r²SCAN+rVV10", "before_relaxation": {"source": "a calculated one from the Alexandria database", "space_group": "C2/m", "cell": {"a": 7.784, "b": 13.498, "c": 8.865, "beta": 107.1}, "sites": [["Rb", "2a", 0, 0, 0], ["Rb", "4g", 0, 0.3307, 0], ["Mn", "2d", 0, 0.5, 0.5], ["Np", "4h", 0, 0.1663, 0.5], ["Te", "4i", 0.2437, 0, 0.6931], ["Te", "8j", 0.2243, 0.3395, 0.6919]]}}, "values": {"formation_energy_eV_per_atom": -1.186, "energy_above_hull_meV_per_atom": 59, "cohesive_energy_eV_per_atom": 3.75, "band_gap_eV": 0.0, "states_at_fermi_level_per_eV_per_atom": 0.23, "unenhanced_sommerfeld_coefficient_mJ_per_K2_per_mol_of_atoms": 0.53, "density_g_per_cm3": 5.86, "volume_Å3_per_atom": 36.61, "magnetic_order": "ferromagnetic", "kind_of_order_is_decided_in_this_method": false, "net_moment_μB_per_formula_unit": 12.0, "formation_energy_with_spin_orbit_eV_per_atom": -1.159, "band_gap_with_spin_orbit_eV": 0.0, "states_at_fermi_level_with_spin_orbit_per_eV_per_atom": 0.19, "dimensions_of_bonding": 3, "is_polar": false, "nearest_neighbours_Å": {"Mn–Te": 2.99, "Np–Te": 3.12, "Rb–Te": 3.6}, "neighbours": {"Rb1": "6 Te (4 at 3.60 and 2 at 3.69 Å) [RbTe₆ octahedron, angles 74 to 106°]", "Rb2": "6 Te (2 at 3.60, 2 at 3.62 and 2 at 3.67 Å) [RbTe₆ octahedron, angles 73 to 105°]", "Mn": "6 Te (4 at 2.99 and 2 at 3.01 Å) [MnTe₆ octahedron]", "Np": "6 Te at 3.12 Å [NpTe₆ octahedron, angles 83 to 94°]", "Te1": "1 Mn at 3.01 Å, 2 Np at 3.12 Å and 3 Rb (2 at 3.62 and 1 at 3.69 Å)", "Te2": "1 Mn at 2.99 Å, 2 Np at 3.12 Å and 3 Rb (2 at 3.60 and 1 at 3.67 Å)"}, "lowest_mixture_of_other_formulas": [{"formula": "RbNpTe2", "space_group": "R-3m", "share_of_atoms": 0.644, "formation_energy_eV_per_atom": -1.432, "structure_is_from": "Alexandria"}, {"formula": "Rb2Mn3Te4", "space_group": "Ibam", "share_of_atoms": 0.25, "formation_energy_eV_per_atom": -0.913, "structure_is_from": "the Materials Project"}, {"formula": "Rb2Te3", "space_group": "Pnma", "share_of_atoms": 0.083, "formation_energy_eV_per_atom": -0.872, "structure_is_from": "the Materials Project"}, {"formula": "NpTe3", "space_group": "Cmcm", "share_of_atoms": 0.022, "formation_energy_eV_per_atom": -0.961, "structure_is_from": "the Materials Project"}], "energy_above_that_mixture_meV_per_atom": 59}, "notes_on_the_results": {"notes": ["Through its 6 Te, Mn shares edges with 6 Np. Through its 6 Te, Np shares edges with 3 Mn and 3 Np. That count leaves out Rb.", "The magnetic order is undecided, since the lowest states are too close to rank with confidence.", "Its Fermi level lies about 0.5 eV below a gap of about 0.8 eV, with 1 hole between them for every 12 atoms. DFT can miss strong correlation in the 5f bands of neptunium, so the real states at the Fermi level may be quite different.", "With spin–orbit coupling any gap is at most 0.02 eV."]}, "run_times": {"relaxation_and_ground_state": ["The learned potential PET-OMat, first guess at the structure, which DFT may not use (12 atoms): 11 s on 4 vCPUs (AMD EPYC).", "r²SCAN+rVV10 single point (12 atoms, 3×3×3 k-mesh, spin-polarised): 1.9 min on 4 vCPUs (Intel Xeon).", "r²SCAN+rVV10 single point, 14 runs (spin-polarised, light settings): from 24 s (24 atoms, 60 k-points) to 4.0 min (24 atoms, 72 k-points) on 16 vCPUs, summing to 23 min.", "r²SCAN+rVV10 relaxation, 7 runs (spin-polarised): from 1.7 min (12 atoms, 245 k-points, 2 steps) to 35 min (48 atoms, 60 k-points, 2 steps) on 16 vCPUs, summing to 79 min.", "r²SCAN+rVV10 relaxation, with its SCF unconverged (12 atoms, 45 k-points, spin-polarised, 3 steps): 6.8 min on 16 vCPUs (Intel Xeon).", "r²SCAN+rVV10 single point with band energies, 3 runs (12 atoms, 240 k-points, spin-polarised): from 63 s (bands at 72 k-points) to 1.7 min (bands at 196 k-points) on 16 vCPUs, summing to 4.4 min.", "r²SCAN+rVV10 single point with density of states (12 atoms, 45 k-points, 360-point k-mesh for the density of states, spin-polarised): 3.1 min on 16 vCPUs (Intel Xeon).", "r²SCAN+rVV10+SOC single point with density of states (12 atoms, 45 k-points, 360-point k-mesh for the density of states): 9.2 min on 16 vCPUs (Intel Xeon).", "r²SCAN+rVV10+SOC single point with band energies, 2 runs (12 atoms, 45 k-points): 9.1 min (bands at 16 k-points) and 11 min (with a search for the band edges over many further k-points) on 16 vCPUs.", "Together these used 39 vCPU-hours."]}}